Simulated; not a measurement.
{"material": "amorphous SiO₂/largely crystalline HfO₂ with an oxide layer of 50% Sn and 50% W, at 10.9×10¹⁴ cations/cm²", "family": "thinner and thicker dipole layers between amorphous silica and largely crystalline hafnia", "design": {"dopant": "W", "codopant": "Sn", "share": 50, "cations": 12}, "added_cations_1e14_per_cm2": {"Sn": 5.44, "W": 5.44}, "method": "Learned potentials made this structure. NEP89 quenched the two films, and PET-MAD relaxed them, and then, with every mass set to 25 u, melted the middle of the stack at 5000 K, held it at 3200 K for 4.5 ps, cooled it to 1400 K in 9 ps and then to 100 K, and relaxed it. r²SCAN at 500 eV (PAW, Γ point, dipole correction) then relaxed it for up to 12 steps, towards 0.12 eV/Å. Atoms tagged 0 stayed where the potentials put them, and those tagged 2 moved as one body. The undoped stacks' and crystalline oxides' values were calculated beforehand in the DFT code, with the same PAW files. A threshold shift is the vacuum step of a blank, which is the same stack with a layer of HfO₂, less this stack's. The blank's layer has as many cations as this one. What HSE06 adds to the blank is taken from a blank with eight. No cell was tested for whether bonds still join the silica to the hafnia.", "check_against_measurements": "At this dose the method failed its check. With La, Al and Y, mean shifts from the blank were 0.37 V off, where predicting no shift gives 0.29, though the three came out in the measured order. From the stack with no layer, which wasn't the check's zero, they were 0.20 V off. The measured values were interpolated or scaled from other doses, and the other elements and quantities are unchecked at this one. No measured shift was compared for Sn. No measured shift was compared for W.", "limits": "There is no silicon channel, gate metal or fixed charge, and the layer was put at the interface by hand. The potentials have no explicit long-range electrostatics. PET-MAD's energies favour large dipoles more than r²SCAN's do, so it probably exaggerates differences between layers. The slab's free faces can set its gap. The melt's height is fixed by an assumed volume for each oxide, which the added thickness mostly repeats.", "note": "This is one small glass. Its step scatters from glass to glass by 0.6 to 1.2 V, depending on the layer, so only the mean of many is a prediction. A state's shares are as the DFT code divides it among the atoms, and another division would give other shares.", "zero_of_the_shifts": "The blank only adds HfO₂ to HfO₂, which should shift nothing, yet its vacuum step lies 0.41 ± 0.05 V from that of the stack with no layer, for an unknown cause. So the zero of these shifts is unsure by about that much, and those from the blank were mostly more negative than the measured ones.", "threshold_shift_of_all_cells_V": {"mean": -0.424, "standard_error": 0.084, "cells": 115, "mean_from_the_stack_with_no_layer": -0.031}, "r2SCAN": {"vacuum_step_hafnia_less_silica_eV": -0.387, "slab_gap_eV": 2.59, "highest_filled_state_shares": {"Si": 0.0, "O": 0.95, "Hf": 0.05, "W": 0.0, "Sn": 0.0}, "lowest_empty_state_shares": {"Si": 0.03, "O": 0.55, "Hf": 0.0, "W": 0.11, "Sn": 0.31}, "threshold_shift_V": -1.237, "largest_force_left_eV_per_angstrom": 0.112, "dopants": {"Sn": {"effective_coordination_number": 4.82, "oxygen_bond_angstrom": 2.008, "share_of_its_oxygens_on_Si": 0.33, "share_of_its_oxygens_on_Hf": 0.17}, "W": {"effective_coordination_number": 4.09, "oxygen_bond_angstrom": 1.804, "share_of_its_oxygens_on_Si": 0.15, "share_of_its_oxygens_on_Hf": 0.3}}, "Si_O_Si_bridges": 42, "oxygens_on_one_Si": 12, "O_O_bonds": 0}, "structure_from_the_learned_potentials": {"cell_angstrom": [10.5, 10.5, 32.0], "elements": "Si Si O O O O Si Si O Si Si Si O O Si O O O O O Si Si Si O Si Si O O Si Si O Si O O O O O Si Si O O O O O O O O O O O Si O Si O O O Si O O O Si O O O O O O O O Si Si O O O O O Hf Hf Hf O O O Hf O O O O O Hf O Hf O Hf O O O O Hf O O Hf O Hf Hf Hf O O Hf Hf O Hf O O O O O Hf O O O O O Hf Hf Hf O Hf O Hf O O O O O O Hf O O O O O Hf O Hf O W O Sn O O O Sn O Sn Sn O O Sn W O O W O O O O O O W O W O O O O O O W O O O O O O O Sn", "tags": "111011101000100000101010100111110001000011100110010010100101111001100101112111111212122221212121122212221112112222121112212121122211112222221121111111111111111111111111111111111111111111", "positions_angstrom": [[3.062, 10.212, 12.958], [8.178, 0.999, 9.388], [1.897, 5.738, 9.688], [2.651, 1.291, 7.351], [9.72, 5.658, 18.613], [7.392, 9.28, 12.217], [2.956, 7.312, 13.988], [8.625, 1.405, 6.242], [2.978, 8.088, 17.65], [2.862, 2.906, 7.282], [1.826, 6.92, 8.634], [10.411, 3.842, 6.192], [4.096, 7.854, 10.392], [6.499, 3.457, 7.515], [7.624, 4.631, 7.559], [4.256, 3.054, 6.36], [7.015, 5.874, 6.735], [8.949, 10.359, 5.819], [3.653, 10.312, 19.801], [7.37, 8.236, 5.693], [8.856, 10.077, 12.081], [3.783, 0.12, 7.389], [2.914, 4.528, 10.022], [3.461, 9.398, 6.358], [10.051, 2.156, 16.391], [7.291, 8.768, 8.9], [8.755, 1.414, 7.885], [0.163, 5.38, 12.27], [0.506, 3.953, 11.6], [8.277, 3.888, 10.301], [1.662, 0.439, 13.371], [4.385, 6.621, 11.388], [2.096, 7.242, 5.488], [6.136, 8.044, 8.01], [7.091, 1.838, 5.756], [6.096, 1.681, 15.25], [9.135, 4.276, 7.105], [0.604, 6.722, 5.976], [6.324, 7.329, 6.546], [3.176, 3.6, 8.74], [4.274, 0.732, 13.364], [8.697, 0.653, 13.301], [7.661, 2.408, 10.013], [7.843, 4.937, 9.123], [9.776, 2.42, 5.61], [7.593, 7.826, 10.159], [1.71, 8.342, 9.466], [1.421, 3.504, 6.775], [3.222, 7.095, 7.811], [9.897, 3.748, 10.416], [3.409, 7.758, 6.333], [8.639, 8.682, 7.941], [7.234, 7.745, 11.721], [4.869, 7.239, 5.824], [6.392, 5.558, 14.236], [10.0, 7.893, 5.711], [8.78, 8.806, 6.292], [2.909, 9.947, 11.354], [7.026, 10.352, 9.148], [7.712, 4.427, 11.75], [1.27, 1.967, 13.733], [8.325, 6.836, 12.54], [2.046, 3.728, 11.116], [5.224, 0.85, 7.164], [3.758, 9.966, 8.85], [0.351, 2.731, 12.649], [4.286, 5.202, 10.586], [0.204, 5.249, 5.355], [0.657, 6.54, 7.593], [3.091, 9.064, 10.012], [5.748, 2.313, 6.643], [9.066, 0.3, 10.611], [3.174, 4.33, 21.049], [6.083, 2.543, 22.957], [7.812, 2.491, 26.639], [8.21, 3.468, 14.257], [7.302, 6.096, 21.243], [4.637, 4.241, 22.477], [4.661, 7.758, 22.513], [8.482, 1.6, 16.265], [1.028, 9.631, 19.226], [2.563, 5.995, 26.633], [9.904, 7.773, 22.529], [10.254, 2.494, 26.582], [2.749, 2.348, 19.163], [7.814, 5.989, 26.634], [2.556, 9.494, 26.637], [10.208, 7.746, 24.626], [8.959, 7.743, 26.212], [6.06, 7.771, 21.106], [6.372, 9.49, 25.112], [0.807, 2.61, 22.934], [8.96, 0.74, 26.214], [0.804, 5.934, 22.991], [7.485, 4.237, 24.823], [6.318, 0.786, 21.028], [9.12, 0.22, 20.581], [3.706, 0.742, 26.212], [4.958, 0.741, 24.628], [7.487, 0.738, 24.826], [1.903, 2.701, 21.064], [4.959, 7.74, 24.625], [3.706, 7.744, 26.209], [3.709, 4.243, 26.214], [10.127, 0.691, 22.48], [6.141, 9.492, 22.961], [0.623, 4.396, 20.926], [1.123, 5.996, 25.106], [7.377, 9.404, 21.178], [6.077, 5.964, 22.934], [6.372, 5.99, 25.111], [7.486, 7.742, 24.824], [4.958, 4.241, 24.629], [10.21, 0.742, 24.626], [0.854, 9.435, 22.96], [10.255, 5.995, 26.579], [2.085, 6.045, 21.323], [7.889, 2.706, 18.969], [3.604, 2.238, 22.244], [2.236, 7.746, 24.818], [2.238, 0.745, 24.821], [3.612, 9.638, 22.505], [6.372, 2.488, 25.112], [7.233, 2.628, 21.122], [1.12, 9.495, 25.107], [8.796, 2.365, 22.4], [4.887, 0.718, 22.54], [10.25, 9.495, 26.582], [1.123, 2.494, 25.109], [2.561, 2.494, 26.638], [0.052, 2.224, 19.829], [1.345, 7.392, 14.143], [8.531, 4.358, 20.882], [9.097, 10.03, 18.032], [4.997, 9.49, 26.58], [8.96, 4.239, 26.21], [5.003, 2.49, 26.586], [5.005, 5.994, 26.585], [7.808, 9.491, 26.645], [2.237, 4.244, 24.823], [3.56, 6.009, 22.831], [9.883, 4.274, 22.554], [10.209, 4.24, 24.624], [2.102, 9.304, 21.084], [8.806, 9.573, 22.722], [10.236, 0.317, 19.023], [5.28, 3.292, 12.922], [7.579, 0.305, 14.896], [8.765, 7.451, 16.963], [1.954, 6.04, 19.21], [2.685, 2.735, 13.977], [9.647, 3.854, 19.225], [3.414, 8.858, 13.757], [5.25, 5.514, 16.013], [9.735, 5.743, 16.647], [1.164, 6.039, 16.471], [0.359, 2.001, 15.05], [10.273, 7.146, 13.071], [7.901, 4.976, 13.532], [10.033, 8.976, 12.326], [8.556, 7.736, 20.973], [4.55, 2.448, 14.191], [0.795, 7.716, 21.103], [3.323, 7.654, 20.959], [3.644, 6.555, 15.238], [4.552, 3.658, 15.553], [5.47, 1.709, 18.175], [8.754, 5.992, 22.76], [2.57, 6.432, 17.609], [5.86, 6.965, 11.962], [7.195, 7.812, 17.837], [6.912, 9.163, 18.993], [7.208, 9.2, 15.769], [6.91, 4.542, 16.739], [6.02, 4.261, 20.986], [1.321, 0.715, 21.282], [9.28, 5.894, 14.61], [3.786, 1.049, 18.505], [9.844, 3.678, 16.934], [4.042, 5.352, 17.603], [3.335, 6.523, 12.604], [3.128, 0.569, 17.002], [0.335, 1.351, 17.525], [7.146, 6.498, 19.018], [5.827, 7.289, 16.804], [6.894, 2.64, 17.161]]}, "structure_after_r2SCAN": {"cell_angstrom": [10.5, 10.5, 32.0], "elements": "Si Si O O O O Si Si O Si Si Si O O Si O O O O O Si Si Si O Si Si O O Si Si O Si O O O O O Si Si O O O O O O O O O O O Si O Si O O O Si O O O Si O O O O O O O O Si Si O O O O O Hf Hf Hf O O O Hf O O O O O Hf O Hf O Hf O O O O Hf O O Hf O Hf Hf Hf O O Hf Hf O Hf O O O O O Hf O O O O O Hf Hf Hf O Hf O Hf O O O O O O Hf O O O O O Hf O Hf O W O Sn O O O Sn O Sn Sn O O Sn W O O W O O O O O O W O W O O O O O O W O O O O O O O Sn", "tags": "111011101000100000101010100111110001000011100110010010100101111001100101112111111212122221212121122212221112112222121112212121122211112222221121111111111111111111111111111111111111111111", "positions_angstrom": [[3.016, 10.198, 12.959], [8.174, 0.994, 9.392], [1.898, 5.738, 9.685], [2.651, 1.291, 7.351], [9.558, 5.736, 18.522], [7.35, 9.256, 12.225], [2.889, 7.298, 13.928], [8.625, 1.405, 6.242], [2.807, 8.114, 17.426], [2.862, 2.906, 7.282], [1.826, 6.92, 8.634], [10.411, 3.842, 6.192], [4.081, 7.86, 10.366], [6.499, 3.457, 7.515], [7.624, 4.631, 7.559], [4.256, 3.054, 6.36], [7.015, 5.874, 6.735], [8.949, 10.359, 5.819], [3.491, 10.349, 19.584], [7.37, 8.236, 5.693], [8.831, 10.025, 12.077], [3.783, 0.12, 7.389], [2.914, 4.526, 10.018], [3.461, 9.398, 6.358], [9.976, 2.217, 16.301], [7.291, 8.768, 8.9], [8.755, 1.414, 7.885], [0.186, 5.336, 12.18], [0.496, 3.9, 11.524], [8.273, 3.868, 10.275], [1.609, 0.41, 13.386], [4.358, 6.621, 11.357], [2.096, 7.242, 5.488], [6.136, 8.044, 8.01], [7.091, 1.838, 5.756], [6.024, 1.692, 15.173], [9.135, 4.276, 7.105], [0.604, 6.722, 5.976], [6.324, 7.329, 6.546], [3.176, 3.6, 8.74], [4.222, 0.72, 13.357], [8.708, 0.556, 13.339], [7.633, 2.399, 9.99], [7.843, 4.937, 9.123], [9.776, 2.42, 5.61], [7.586, 7.828, 10.152], [1.695, 8.348, 9.447], [1.421, 3.504, 6.775], [3.222, 7.095, 7.811], [9.892, 3.715, 10.332], [3.409, 7.758, 6.333], [8.639, 8.682, 7.941], [7.202, 7.728, 11.705], [4.869, 7.239, 5.824], [6.317, 5.554, 14.178], [10.0, 7.893, 5.711], [8.78, 8.806, 6.292], [2.871, 9.946, 11.349], [7.026, 10.352, 9.148], [7.702, 4.391, 11.712], [1.207, 1.952, 13.669], [8.283, 6.79, 12.484], [2.047, 3.695, 11.079], [5.224, 0.85, 7.164], [3.758, 9.966, 8.85], [0.313, 2.638, 12.514], [4.288, 5.201, 10.558], [0.204, 5.249, 5.355], [0.657, 6.54, 7.593], [3.072, 9.071, 10.008], [5.748, 2.313, 6.643], [9.037, 0.297, 10.629], [2.968, 4.387, 20.866], [5.883, 2.628, 22.748], [7.597, 2.565, 26.431], [8.063, 3.397, 14.211], [7.116, 6.189, 21.002], [4.448, 4.32, 22.265], [4.484, 7.822, 22.302], [8.413, 1.647, 16.196], [0.902, 9.638, 19.034], [2.347, 6.069, 26.425], [9.694, 7.858, 22.327], [10.038, 2.568, 26.374], [2.584, 2.393, 18.959], [7.599, 6.063, 26.426], [2.34, 9.568, 26.429], [9.992, 7.82, 24.418], [8.743, 7.817, 26.004], [5.863, 7.843, 20.865], [6.156, 9.564, 24.904], [0.616, 2.682, 22.716], [8.744, 0.814, 26.006], [0.598, 5.984, 22.786], [7.269, 4.311, 24.615], [6.13, 0.864, 20.83], [8.962, 0.26, 20.37], [3.49, 0.816, 26.004], [4.742, 0.815, 24.42], [7.272, 0.812, 24.618], [1.713, 2.752, 20.862], [4.743, 7.814, 24.417], [3.49, 7.818, 26.001], [3.493, 4.317, 26.006], [9.928, 0.758, 22.277], [5.939, 9.552, 22.746], [0.42, 4.45, 20.714], [0.907, 6.07, 24.898], [7.172, 9.48, 20.955], [5.877, 6.047, 22.705], [6.157, 6.064, 24.903], [7.27, 7.816, 24.616], [4.742, 4.315, 24.421], [9.994, 0.816, 24.418], [0.655, 9.511, 22.755], [10.039, 6.069, 26.371], [1.895, 6.114, 21.14], [7.756, 2.742, 18.823], [3.415, 2.286, 22.018], [2.02, 7.82, 24.61], [2.022, 0.819, 24.613], [3.425, 9.71, 22.3], [6.156, 2.562, 24.904], [7.026, 2.705, 20.947], [0.904, 9.569, 24.899], [8.607, 2.434, 22.191], [4.695, 0.78, 22.341], [10.034, 9.569, 26.374], [0.907, 2.568, 24.901], [2.345, 2.568, 26.43], [-0.107, 2.263, 19.617], [1.28, 7.415, 14.038], [8.326, 4.429, 20.693], [9.0, 9.992, 17.852], [4.781, 9.564, 26.372], [8.744, 4.313, 26.002], [4.787, 2.564, 26.378], [4.789, 6.068, 26.377], [7.592, 9.565, 26.437], [2.021, 4.318, 24.615], [3.364, 6.079, 22.633], [9.683, 4.361, 22.364], [9.993, 4.314, 24.416], [1.918, 9.357, 20.906], [8.604, 9.663, 22.521], [10.11, 0.324, 18.854], [5.207, 3.29, 12.854], [7.522, 0.342, 14.887], [8.643, 7.512, 16.637], [1.783, 6.095, 19.021], [2.617, 2.739, 13.882], [9.487, 3.916, 19.1], [3.385, 8.834, 13.729], [5.178, 5.539, 15.977], [9.61, 5.803, 16.579], [1.043, 6.003, 16.31], [0.263, 2.118, 14.942], [10.222, 7.059, 13.003], [7.819, 4.924, 13.501], [9.983, 8.894, 12.253], [8.367, 7.829, 20.774], [4.469, 2.464, 14.136], [0.604, 7.776, 20.919], [3.133, 7.714, 20.766], [3.528, 6.498, 15.169], [4.483, 3.665, 15.499], [5.331, 1.794, 18.075], [8.548, 6.075, 22.539], [2.453, 6.448, 17.436], [5.826, 6.957, 11.939], [7.094, 8.016, 17.575], [6.753, 9.297, 18.806], [6.967, 9.39, 15.912], [6.843, 4.57, 16.654], [5.817, 4.337, 20.763], [1.128, 0.766, 21.061], [9.241, 5.789, 14.498], [3.64, 1.105, 18.316], [9.754, 3.726, 16.859], [3.949, 5.387, 17.54], [3.284, 6.518, 12.545], [3.064, 0.657, 16.763], [0.263, 1.329, 17.356], [7.091, 6.69, 18.756], [5.704, 7.363, 16.62], [6.773, 2.671, 17.054]]}, "run_times": ["melt and quench of 2 cells with the learned potential PET-MAD, 64 runs (186 atoms): 2,515 to 9,291 s each on 4 vCPUs (AMD EPYC, Intel Xeon).", "r²SCAN relaxation, 127 runs (186 atoms): 167 to 864 s each on 16 vCPUs (AMD EPYC, Intel Xeon).", "HSE06 single point, 4 runs (186 atoms): 613 to 890 s each on 16 vCPUs (AMD EPYC)."]}